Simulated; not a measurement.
{"formula": "Nb4Pd4Pt3", "space_group": "C2/m", "property": "optical response and colour of a metal", "method": {"name": "r²SCAN", "program": "dft", "known_error": "In our tests on 21 metals, its reflectance near 633 nm missed the measured one by 4 percentage points in the median, but by 19 to 28 in copper, TiN and AuAl₂, and in an earlier test by 38 in VN."}, "notes": ["The spectrum is that of independent particles, without local fields or spin–orbit coupling. The free electrons' damping isn't calculated, but taken as 0.1 eV. The transitions between bands are smeared by 0.1 eV, and their lifetimes, which would smooth peaks and dips, are left out.", "A reflectance is a flat surface's at normal incidence, and the colour is that of its mirror reflection in daylight. They and ε are means over polarisations. The film is free-standing and has that mean ε, and the sunlight is AM1.5G. The sphere is far smaller than the wavelength, and a value for a range is a mean over photon energy. The dip is the lowest clear local minimum from 390 to 750 nm, and its place is only rough.", "The lowest plasmon is taken as the first energy at which ε₁ rises through zero with an ε₂ under 2, or under 5 if that zero is sharp. The strongest peak of energy loss can lie far higher. Over 8 eV ε₁ often grazes zero, so the plasmon can be many eV wide, and another zero could have counted. Its energy hasn't been tested against measurement."], "structure": {"cell": {"a": 28.389, "b": 4.438, "c": 2.774, "beta": 94.03}, "sites": [["Nb", "4i", 0.1784, 0, 0.7034], ["Nb", "4i", 0.4457, 0, 0.3762], ["Pd", "4i", 0.0921, 0, 0.147], ["Pd", "4i", 0.2656, 0, 0.2613], ["Pt", "2a", 0, 0, 0], ["Pt", "4i", 0.3549, 0, 0.8244]], "relaxed_in": "r²SCAN", "starting_structure": "a calculated one from the Alexandria database"}, "values": {"unscreened_plasma_energy_of_free_electrons_eV": 4.8, "least_unscreened_plasma_energy_over_polarisations_eV": 2.2, "polarisation_of_plasmon_and_onset": "in the direction in which the crystal conducts best", "lowest_plasmon_eV": 11.56, "interband_onset_eV": null, "reflectance_percent": {"450 nm": 54, "550 nm": 54, "633 nm": 57, "650 nm": 58}, "permittivity_at_633_nm": {"ε1": -0.92, "ε2": 22}, "dip_in_reflectance": {"wavelength_nm": 440, "reflectance_percent": 53}, "interband_ε2": {"0.5 eV": 81, "0.75 eV": 56, "1 eV": 45, "1.25 eV": 39, "1.5 eV": 30, "2 eV": 21, "3 eV": 22, "5 eV": 11}, "plasmonic_quality_−ε1/ε2_at_633_nm": 0.04, "colour_CIELAB": {"L*": 79, "a*": 1, "b*": 0, "C*": 1}, "sunlight_absorbed_by_an_opaque_piece_percent": 38, "daylight_through_a_10_nm_film_percent": 20, "width_of_hyperbolic_range_eV": 0.0, "absorption_of_a_small_sphere_in_water_um2_per_um3": {"400 to 700 nm": 11, "700 to 1350 nm": 4.0}, "mean_interband_ε2_from_800_to_2500_nm": 48}, "ground_state": {"method": "r²SCAN", "program": "dft", "energy_above_hull_meV_per_atom": 94, "magnetic_order": "none"}, "notes_on_the_results": {"notes": ["The free electrons' plasma energy is 4.80 eV (6.9 along c, 4.1 along b and 2.2 perpendicular to the bc plane). The plasmon is given for light polarised in the direction in which the crystal conducts best. With the transitions between bands, the lowest plasmon lies at 11.56 eV, where that polarisation's ε₁ rises through zero and ε₂, with the free electrons' part, is 1.6.", "For light polarised in the direction in which the crystal conducts best, the ε₂ of the transitions between bands is already over 1 at 0.3 eV, the lowest energy that is looked at, so no onset is given. A clear window, in which it stays under 1 just above the plasmon, is looked for only where the plasmon lies under 5 eV.", "At 633 nm, by axis, ε is −9.8 + 21i along c, 3.4 + 22i perpendicular to the bc plane and 3.7 + 23i along b. Depending on the polarisation, the reflectance runs from 53 to 65%, a contrast of 12 points.", "The absorption of a small sphere of it in water has no strong, clear peak between 0.5 and 5 eV, but rises to 48 μm² per μm³ by 5 eV. The sphere's plasmon needs ε₁ near −3.5 and a small ε₂.", "From 1.46 eV to 3.54 eV, ε₁ is negative for one polarisation and positive for another, and that is the widest of several such stretches. But to count as hyperbolic it has to be larger in size than ε₂ in both, and no such range is 0.05 eV wide. Within that stretch it comes nearest at 2.13 eV, where ε is −5.5 + 20i along c and 5.9 + 22i perpendicular to the bc plane."]}, "run_times": {"this_property": ["r²SCAN single point with independent-particle optics (11 atoms, 336 k-points, 168-point k-mesh for the optics, 202 bands, k·p interpolation between the k-points): 2.2 min on 16 vCPUs (Intel Xeon)."]}}